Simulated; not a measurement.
{"material": "amorphous As₃₇Sb₂₂Te₄₁", "nominal_atomic_percent": {"As": 37.0, "Sb": 22.0, "Te": 41.0}, "how_its_cells_were_made": "A learned potential (a NEP) cooled 6 melts of about 100 atoms (starting temperature 1200 K) at 0.7 K/ps, under 0.3 GPa, and another, PET-MAD, annealed them. VASP, in r²SCAN+rVV10 without spin, then relaxed each glass's atoms and volume at 0 K. The melts were cooled under a load, which was chosen to bring six trial glasses near their measured densities. So fast a quench leaves more disorder than a real glass has, and the composition may really crystallise or unmix.", "cell": "Number 4 of 6. One cell's values scatter about the glass's.", "atoms_in_the_cell": {"As": 38, "Sb": 22, "Te": 42}, "structure": {"method": "A learned potential's quench, last relaxed in r²SCAN+rVV10 by our DFT code.", "cubic_cell_side_angstrom": 14.789, "positions_angstrom": {"As": [[12.63, 2.14, 4.09], [4.09, 9.94, 12.67], [5.62, 6.29, 12.69], [4.52, 3.28, 7.4], [13.74, 3.13, 10.3], [10.22, 6.56, 7.98], [3.26, 8.71, 14.67], [12.57, 14.54, 9.48], [12.26, 0.27, 2.48], [0.8, 8.1, 2.36], [13.09, 1.45, 7.72], [12.42, 4.8, 5.67], [12.1, 8.28, 3.27], [0.64, 10.73, 6.0], [11.89, 1.24, 12.83], [4.28, 11.03, 7.13], [3.34, 6.41, 13.78], [13.95, 4.5, 12.36], [5.28, 8.37, 1.27], [14.23, 7.67, 4.35], [10.75, 8.56, 9.3], [2.33, 12.49, 6.59], [3.35, 5.45, 7.35], [14.66, 9.79, 12.83], [10.3, 7.87, 4.94], [10.36, 5.42, 4.36], [6.65, 5.93, 5.34], [13.23, 4.79, 2.03], [13.86, 0.91, 11.31], [4.24, 12.15, 13.84], [14.35, 5.28, 4.2], [12.39, 6.97, 6.84], [1.34, 3.44, 9.7], [6.79, 4.18, 7.12], [13.89, 10.65, 7.97], [11.61, 0.7, 5.88], [12.05, 3.61, 13.64], [11.26, 6.21, 2.19]], "Sb": [[8.24, 1.01, 3.44], [2.43, 9.03, 7.12], [0.85, 4.48, 7.28], [9.63, 11.16, 1.06], [8.86, 8.04, 11.1], [9.0, 0.22, 8.28], [3.94, 1.07, 13.58], [9.38, 10.53, 8.09], [5.11, 14.47, 7.64], [5.13, 7.78, 8.8], [14.16, 10.48, 2.64], [12.85, 6.78, 11.31], [3.95, 5.84, 4.79], [1.11, 14.33, 2.73], [14.45, 12.3, 13.82], [7.32, 10.52, 4.13], [1.91, 10.02, 11.07], [9.76, 4.59, 12.5], [7.72, 0.04, 14.14], [9.99, 10.29, 12.47], [1.67, 3.53, 1.12], [0.36, 0.05, 6.8]], "Te": [[0.47, 2.03, 4.56], [11.75, 11.29, 6.59], [1.49, 11.77, 1.17], [4.45, 4.02, 10.8], [6.04, 10.93, 1.59], [2.36, 7.28, 10.78], [7.41, 13.45, 6.37], [2.42, 13.64, 12.57], [9.68, 1.58, 11.42], [9.67, 2.4, 6.56], [14.52, 6.5, 0.52], [4.43, 2.1, 4.99], [11.07, 7.09, 13.5], [7.14, 7.77, 14.28], [6.63, 5.31, 9.55], [2.08, 1.08, 8.93], [6.49, 12.74, 12.59], [6.74, 9.71, 10.14], [6.48, 14.15, 1.83], [4.38, 12.34, 9.41], [3.36, 13.1, 4.3], [14.52, 6.79, 8.49], [11.14, 4.93, 9.83], [1.85, 2.93, 13.12], [6.68, 1.2, 9.49], [10.23, 13.52, 14.42], [14.68, 12.87, 9.24], [7.06, 8.08, 6.74], [12.45, 10.47, 0.39], [12.62, 10.77, 11.37], [8.25, 4.74, 0.6], [3.53, 8.63, 4.56], [9.54, 12.22, 10.39], [14.03, 0.86, 0.67], [6.29, 3.81, 13.28], [13.46, 13.32, 4.11], [8.5, 8.21, 2.98], [3.87, 5.33, 1.35], [6.46, 3.21, 3.44], [3.46, 1.29, 1.57], [9.62, 2.36, 1.32], [9.65, 12.13, 3.72]]}}, "density": {"method": "The volume that VASP's r²SCAN+rVV10 gave after the learned potential's quench.", "known_error": "It was about 4% under the measured density in 32 chalcogenide glasses and films.", "g_per_cm3": 5.59}, "thermal_conductivity": {"method": "Calculated by the harmonic theory of Allen and Feldman, in r²SCAN+rVV10 without spin, by our plane-wave PAW DFT code. That relaxed the cell's atoms again at its volume, to 0.003 eV/Å, and found its force constants by perturbation theory, at 300 eV and Γ. They were interpolated to 4×4×4 wavevectors, with the long-ranged forces of the Born charges. A mode's diffusivity sums its couplings to the others by the heat flux, and we gave that sum's delta function a Gaussian's standard deviation of 0.32 meV, which is four spacings of the lower half of the modes. The modes have Bose–Einstein statistics, and the structure is frozen at every temperature. Anharmonicity, the long free paths of sound waves, any electrons' heat and a film's interfaces are left out.", "known_error": "It usually reads low, and it failed its check on changes. For about 35 chalcogenide glasses and films at room temperature, it gave a median of about 0.75 of the measured value, and 0.6 to 1.15 for eight in ten. Most bulk selenides read about 0.7, as did Ge₂Sb₂Te₅, the best-measured film, while one laboratory's films and two Te-rich glasses mostly read high. It followed the changes among bulk Ge–Ga–Se glasses, but among like tellurides it did worse than assuming none. Other temperatures are unchecked, and many such glasses soften or crystallise below 600 K.", "at_300_k_w_per_m_k": 0.138, "along_x_y_and_z_at_300_k_w_per_m_k": [0.137, 0.141, 0.137], "by_temperature_w_per_m_k": {"100 K": 0.13, "150 K": 0.135, "200 K": 0.137, "250 K": 0.138, "300 K": 0.138, "400 K": 0.139, "500 K": 0.139, "600 K": 0.139}}, "dielectric_response": {"method": "Perturbation theory in r²SCAN+rVV10 by our DFT code, on one shifted k-point, with the ions' part from the harmonic modes at Γ. One soft mode can dominate that part in a cell.", "known_error": "These weren't checked against measurements, and defect levels in a quenched cell's gap can inflate them. In 99 chalcogenide cells the electronic constant was a median 6% above that of a method in VASP, and the static one 9%. In this cell, the program warned that the k-points may be too few for this response.", "electronic_dielectric_constant": 17.6, "static_dielectric_constant": 31.6, "mean_born_charges_e": {"As": 0.16, "Sb": 2.74, "Te": -1.58}}, "run_times": ["r²SCAN+rVV10 relaxation, perturbation theory with a field and Allen–Feldman sums in our DFT code (102 atoms): 4,335 s on 16 vCPUs (AMD EPYC)."]}